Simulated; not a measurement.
{"formula": "TaSe2", "space_group": "R3m", "property": "barrier to an ion's migration", "of": {"ion": "Se", "charge": -2, "mechanism": "vacancy", "path": "the easiest that leads in all three directions"}, "method": {"name": "r²SCAN+rVV10 in a supercell, on paths from nudged elastic bands in the learned potential PET-OMat", "program": "The DFT code, with UPET 0.3.1 and ASE 3.30 for the paths"}, "notes": ["The barrier is the least energy, above the lowest form of one isolated vacancy, at which the hops that were found join into one network in three directions. The energy to make the vacancy, its binding to other defects, and zero-point motion are left out.", "The potential's own figures and the size corrections come from structures that the learned potential PET-OMat relaxed and DFT didn't. The potential was trained on PBE, and has no notion of charge.", "Each energy has its own size correction, for the strain between the defect and its periodic copies, which the potential finds in a cell of 288 atoms. By a sum over point charges, the charge's interaction with its copies makes the barrier too high by about 2.5 eV divided by the static permittivity, which wasn't calculated.", "An element's sites are numbered in the order in which the structure lists them.", "The search follows a limited number of forms and hops, and can miss a lower path.", "Fixed settings of the search for hops, unless a run says otherwise: BFGS relaxes the defect's forms to 0.015 eV/Å or for 150 steps, whichever comes first. Each hop is first relaxed halfway along, in up to 5 of the roomiest ways past the atoms in between. Only hops that may bear on a barrier, and a few more, get a band, by one of those ways. Another way gets one only if its middle lies below that band's top, so a lower way can be missed. A band starts with 5 to 9 images between its ends, and has springs of 1 eV/Å² and the improved tangent. FIRE moves it to 0.3 eV/Å or for 25 steps, and then, with its top image climbing and looser limits for the others, to 0.04 eV/Å or for 80 steps. A band that passes a resting place is split there. A top image that hasn't settled is then moved on its own, by BFGS. A hop is given up if its ends relax to other places, if over 0.12 eV/Å is left on its top image, or if an atom jumps over 2.2 Å between images. In a larger cell BFGS relaxes each form and saddle to 0.01 eV/Å or for 110 steps, with a saddle kept from moving along its band. Any band still running 120 minutes into the search is stopped, and so is any relaxation at 180 minutes.", "Fixed settings of DFT's correction of a hop: it takes up to 10 quasi-Newton steps, which start from the potential's force constants and move no atom over 0.2 Å. They end once the next is predicted to change the energy by under 0.02 eV, or 0.06 after the last that is allowed, and that change is added. A saddle whose first forces reach 0.15 eV/Å (rms) is also tested by a step off it, if any step is left.", "The values leave out spin–orbit coupling.", "The remaining notes are on the crystal's structure and ground state.", "The magnetic orders were compared without spin–orbit coupling, which is strong on Ta, and can change which is lowest.", "r²SCAN+rVV10 can choose the wrong magnetic order, or give one to a crystal that really has none."], "caution": "The crystal's structure or ground state is in some doubt; see the notes after the results.", "values": {"barrier_in_all_three_directions_eV": 3.11, "hops_calculated_in_DFT": [{"between": "Se2 and Se1", "length_Å": 3.74, "direction": "along ⟨−2 2 1⟩", "saddle_above_the_lowest_form_eV": 3.11}], "energy_above_the_lowest_form_eV": {"Se2": 0.0, "Se1": 0.01}, "neighbours_of_the_moving_ion": {"at_the_limiting_saddle": "1 Ta at 2.69 Å and 2 Se at 3.00 to 3.06 Å", "nearest_other_atom_there": "Ta at 3.46 Å", "nearest_Ta_there_had_they_not_moved": "3.46 Å", "nearest_Ta_when_it_is_on_its_lattice_site": "3 at 2.60 Å"}, "size_correction_in_the_barrier_eV": 0.11, "by_the_learned_potential_alone": {"barrier_in_all_three_directions_eV": 3.36, "energies_along_the_limiting_hop_without_size_correction_eV": [0.0, 0.32, 2.06, 3.25, 2.97, 2.15, 0.92, 0.17, 0.0], "limiting_hop_bows_by_Å": 0.3}}, "structure": {"cell": {"a": 3.451, "c": 19.483}, "sites": [["Ta", "3a", 0, 0, 0], ["Se", "3a", 0, 0, 0.2479], ["Se", "3a", 0, 0, 0.419]], "relaxed_in": "r²SCAN+rVV10", "starting_structure": "a calculated one from the Materials Project"}, "ground_state": {"method": "r²SCAN+rVV10", "program": "dft", "energy_above_hull_meV_per_atom": 0, "magnetic_order": "antiferromagnetic"}, "notes_on_the_results": {"notes": ["The supercell has 48 atoms and repeats every 9.7 Å, with the crystal's lattice held. The vacancy is made by removing Se²⁻, against a uniform background charge, so no polaron goes with it. The crystal's gap is too narrow to tell whether the vacancy keeps that charge, or passes some of it to the bands.", "As the potential relaxes it, without DFT, the vacancy is lowest at Se2. It is as low at Se1.", "The path also needs 1 other kind of hop, with a lower saddle, which this calculation left to the potential.", "The supercell's net moment is 3.9 μB with the vacancy at rest, and 0.0 at the saddle. Each was started from one pattern of spins, and other states of the spins or orbitals, which weren't searched, could shift the barrier.", "On the potential's vacancy and saddle, r²SCAN+rVV10 found forces of 0.21 eV/Å (rms). Relaxing them in r²SCAN+rVV10 moved atoms by up to 0.41 Å. That took 1 step for the vacancy and 3 steps for the saddle.", "Of 6 candidate hops, the potential has a finished band for each. With no correction for the cell's size, it has the limiting hop's top at 3.25 eV. The lowest hops that this calculation left to the potential are one from Se2 to Se1, of 3.33 Å along c, with its top at 0.24 eV; one from Se2 to Se2, of 3.45 Å along a, at 1.25 eV; one from Se1 to Se1, of 3.45 Å along a, at 1.35 eV.", "No barrier is given for the easiest path, since DFT didn't settle the saddle in 10 steps from the learned potential's structure.", "The potential's own barrier is rough, as any over 3 eV is, since a potential learns few cells that are so squeezed. To the potential this lattice is squeezed, with a mean pressure of 1.4 GPa, which can shift its own values. PET-OMat takes no spins as input, and learned mostly from parallel ones.", "In the supercell the potential has 1.25 eV for the saddle that limits its own easiest path, and on the same structures, with no atom moved, a second potential, MACE-MPA-0, has 1.24 eV.", "The remaining notes are on the crystal's structure and ground state.", "In its magnetic order, a distortion shifts atoms by up to 0.01 Å, which is averaged out in the structure that is given.", "Calculated moments can open a gap as narrow as this crystal's in one that is really a metal, as r²SCAN's do in TaSe₂, though a real gap may also be wider."]}, "run_times": {"this_property": ["The learned potential PET-OMat, relaxations and nudged elastic bands for a vacancy's hops, then single points of the smaller cell in MACE-MPA-0 (47 atoms, at least 6 paths, minima and saddles relaxed again with 287 atoms): 9.8 min on 16 vCPUs (AMD EPYC).", "The learned potential PET-OMat, finite-difference Hessian to precondition DFT's steps, 3 runs (47 atoms): 19 to 37 s each on 4 vCPUs, summing to 90 s.", "r²SCAN+rVV10 single point, 14 runs (47 atoms, 6 k-points, spin-polarised, charged cell): 50 to 93 s each on 16 vCPUs (AMD EPYC), summing to 16 min.", "Together these used 6.9 vCPU-hours."]}}